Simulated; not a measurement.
{"formula": "C11H11BrN2O2", "space_group": "P2_1", "property": "orbital make-up of the electronic states", "method": {"name": "r²SCAN+rVV10, with Löwdin's projections of the states", "program": "our DFT code", "known_error": "In our tests on 61 crystals, our DFT code and VASP agreed within 0.05 eV on a centre and 1 point on a share nine times in ten, but another choice of orbitals often changes a share by 10 to 60% of itself, and typically moves a centre by 0.1 eV, or by 0.3 for an early metal's d and 0.7 for a metal's p."}, "notes": ["Our DFT code projects the states on free atoms' orbitals, made orthogonal by Löwdin's method, and our own script averages over energy, so counts and shares are approximate.", "A shell's centre is the mean energy of the middle 80% of its filled states, over all its element's atoms, and its marks are the means around their 10% and 90% points. Its count includes its share of the bonds, so a formally empty shell has one too.", "What a shell has below the lowest energy that is counted, as in the 2s bands of N, O and F, is left out, so its count can be short.", "Energies are from the valence-band top, and states are counted down to −12 eV. A shell may have gaps between its marks, so its centre is a mean and needn't be a level. Weight in a distant band can pull a mark far out, and the centre too.", "The shares of the highest filled and the lowest empty state are means over any states that are degenerate with them. Those within 0.3 eV can differ, since a flatter band nearby can outweigh that state.", "The rest of the states lies in shells that aren't named, such as most elements' outer s, or in no orbital, as between the atoms.", "These states are calculated without spin–orbit coupling, which would split Br 4p.", "The remaining notes are on the crystal's structure and ground state.", "In a crystal of molecules, the gap in r²SCAN+rVV10 was typically 35 to 45% narrower than by G₀W₀ in our tests."], "caution": "The crystal's structure or ground state is in some doubt; see the notes after the results.", "values": {"filled_shells": {"C 2p": {"electrons_per_atom": 2.7, "centre_eV": -4.59, "lower_mark_eV": -8.6, "upper_mark_eV": -0.9}, "H 1s": {"electrons_per_atom": 0.7, "centre_eV": -5.6, "lower_mark_eV": -9.7, "upper_mark_eV": -2.7}, "O 2p": {"electrons_per_atom": 4.7, "centre_eV": -2.75, "lower_mark_eV": -6.4, "upper_mark_eV": -0.3}, "N 2p": {"electrons_per_atom": 3.7, "centre_eV": -4.63, "lower_mark_eV": -9.0, "upper_mark_eV": -0.5}, "Br 4p": {"electrons_per_atom": 5.0, "centre_eV": -1.99, "lower_mark_eV": -5.1, "upper_mark_eV": -0.4}}, "shares_within_0.3_eV_of_the_valence_band_top_percent": {"C 2p": 46, "O 2p": 23, "Br 4p": 15, "N 2p": 11, "H 1s": 2, "the rest": 2}, "shares_within_0.3_eV_of_the_conduction_band_bottom_percent": {"C 2p": 86, "H 1s": 2, "N 2p": 1, "Br 4p": 1, "O 2p": 1, "the rest": 9}, "shares_of_the_highest_filled_state_percent": {"C 2p": 61, "Br 4p": 30, "O 2p": 6, "N 2p": 1, "the rest": 1}, "shares_of_the_lowest_empty_state_percent": {"C 2p": 85, "H 1s": 2, "N 2p": 1, "Br 4p": 1, "O 2p": 1, "the rest": 10}}, "structure": {"cell": {"a": 4.878, "b": 11.568, "c": 9.77, "beta": 95.79}, "sites": [["C", "2a", 0.0044, 0.0122, 0.1786], ["C", "2a", 0.102, 0.2007, 0.098], ["C", "2a", 0.1665, 0.1112, 0.1902], ["C", "2a", 0.118, 0.691, 1.0035], ["C", "2a", 0.2137, 0.5, 0.9228], ["C", "2a", 0.2387, 0.5312, 0.3491], ["C", "2a", 0.3092, 0.4068, 0.4038], ["C", "2a", 0.275, 0.5906, 0.0155], ["C", "2a", 0.3563, 0.6219, 0.4511], ["C", "2a", 0.5042, 0.403, 0.2919], ["C", "2a", 0.4958, 0.0769, 0.8699], ["H", "2a", -0.0281, 0.6523, 0.5104], ["H", "2a", 0.0224, 0.5463, 0.313], ["H", "2a", 0.138, 0.3466, 0.3866], ["H", "2a", 0.2249, 0.2787, 0.1061], ["H", "2a", 0.1676, 0.7619, 0.074], ["H", "2a", 0.3381, 0.4221, 0.9289], ["H", "2a", 0.2444, 0.724, 0.6071], ["H", "2a", 0.3358, 0.1188, 0.2703], ["H", "2a", 0.3191, 0.0326, 0.9066], ["H", "2a", 0.4056, 0.4004, 0.5089], ["H", "2a", 0.4265, 0.1612, 0.829], ["O", "2a", 0.394, 0.1425, 0.5363], ["O", "2a", 0.3247, 0.8355, 0.7445], ["N", "2a", 0.1767, 0.6702, 0.5276], ["N", "2a", 0.4182, 0.5072, 0.2411], ["Br", "2a", 0.0798, 0.8904, 0.3085]], "relaxed_in": "r²SCAN+rVV10", "starting_structure": "a measured one from the Crystallography Open Database"}, "ground_state": {"method": "r²SCAN+rVV10", "program": "our DFT code", "energy_above_hull_meV_per_atom": 245, "magnetic_order": "none"}, "notes_on_the_results": {"notes": ["The remaining notes are on the crystal's structure and ground state.", "The crystal's relaxation moved far from the starting structure.", "Its volume ends 5% smaller and its cell's b ends 9% shorter than in the measured structure from which it began. The calculation leaves out thermal and zero-point expansion."]}, "run_times": {"this_property": ["Our DFT code, r²SCAN+rVV10 single point with density of states (54 atoms, 45 k-points, 360-point k-mesh for the density of states): 2.2 min on 16 vCPUs (AMD EPYC)."]}}